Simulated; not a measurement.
{"series": "Capture at the levels of In_Hf–Li_i in monoclinic HfO₂", "what_changes": "the charge", "about": "These values are gathered from the members' own records, and the series may have further members that aren't given here. A pair of members is compared in the methods that have both. The methods disagree on it if two put it in opposite orders, each by more than any stated margin, and it's otherwise too close to tell if one is within that margin. Signs are counted likewise. A percentage is null where the mean size is within the margin. Agreement between methods doesn't show that they're right.", "quantities": [{"quantity": "the level above the valence band, in eV", "methods_and_checks": ["DFT, in supercells of 120 to 224 sites, with the screened hybrid HSE06, r²SCAN with 1/ε∞ of exact exchange (DD-r²SCAN), the middle-range hybrid HISS and plain r²SCAN. Each has its own band edges and its own curves, along the line between the two charges' minima. A small v is a vacancy. HSE06's levels passed their lab check, missing 55 measured ones, mostly in Si, Ge and GaN, by 0.13 eV on average (10% of the gap), while HISS's and r²SCAN's failed it. HSE06's differences within a host missed by 0.14 eV, nearly their own mean size, its only three in oxides were about 0.4 eV too shallow, and no gate oxide or silicon nitride was checked."], "members": [{"member": "(+1/0)", "note": "Its own record has further notes.", "HSE06": 0.33, "DD-r²SCAN": 0.74, "HISS": 0.74}, {"member": "(0/-1)", "note": "-1 is never the stable charge.", "HSE06": 5.66, "DD-r²SCAN": 6.17, "HISS": 6.42}], "agreement": {"margin": 0.03, "all methods": {"on_each_member's_sign": {"agree": 2, "disagree": 0}, "on_each_pair's_order": {"disagree": 0}}, "DD-r²SCAN against HSE06": {"on_each_member's_sign": {"agree": 2, "disagree": 0}, "on_each_pair's_order": {"disagree": 0}, "mean_difference": 0.46, "mean_absolute_difference_as_percent_of_the_mean_size": 15.4, "mean_absolute_difference_in_changes_between_members_as_percent_of_their_mean_size": 1.9}, "HISS against HSE06": {"on_each_member's_sign": {"agree": 2, "disagree": 0}, "on_each_pair's_order": {"disagree": 0}, "mean_difference": 0.585, "mean_absolute_difference_as_percent_of_the_mean_size": 19.5, "mean_absolute_difference_in_changes_between_members_as_percent_of_their_mean_size": 6.6}}}, {"quantity": "the mean of the two charges' relaxation energies, in eV", "methods_and_checks": ["DFT, in supercells of 120 to 224 sites, with the screened hybrid HSE06, r²SCAN with 1/ε∞ of exact exchange (DD-r²SCAN), the middle-range hybrid HISS and plain r²SCAN. Each has its own band edges and its own curves, along the line between the two charges' minima. A small v is a vacancy. These missed their lab check: 20 in HSE06, mostly in GaN, were too large by 0.17 eV on average (53% of their mean), as an offset and not a factor, though changes within a host were good to 28%."], "members": [{"member": "(+1/0)", "note": "Its own record has further notes. HSE06's, DD-r²SCAN's and HISS's rest on an extended curve.", "HSE06": 1.19, "DD-r²SCAN": 1.24, "HISS": 1.34}, {"member": "(0/-1)", "note": "-1 is never the stable charge. HSE06's, DD-r²SCAN's and HISS's rest on an extended curve.", "HISS": 0.99}]}, {"quantity": "the classical barrier to capturing an electron, in eV, where the level is in the gap and the curves give one under 2.5", "methods_and_checks": ["DFT, in supercells of 120 to 224 sites, with the screened hybrid HSE06, r²SCAN with 1/ε∞ of exact exchange (DD-r²SCAN), the middle-range hybrid HISS and plain r²SCAN. Each has its own band edges and its own curves, along the line between the two charges' minima. A small v is a vacancy. These missed their lab check: half of 16 in HSE06 were 0.12 to 2.3 eV where the measured activation energy is under 0.09, so a high one doesn't show that the real capture is slow."], "members": [{"member": "(+1/0)", "note": "Its own record has further notes."}, {"member": "(0/-1)", "note": "-1 is never the stable charge. HSE06's, DD-r²SCAN's and HISS's rest on an extended curve.", "DD-r²SCAN": 0.05}]}]}